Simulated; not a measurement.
{"formula": "InAl2P3", "space_group": "Cc", "property": "surface energy and band edges", "of": {"face": "(1 1 -1)", "terminations": ["P, with P at 0.09 Å and 2 Al at 0.45 Å beneath it as cut", "InAl, with 2 P at 0.36 Å beneath it as cut"]}, "method": {"name": "r²SCAN on a slab", "program": "dft"}, "notes": ["The cut breaks 7.6 Al–P (2.36 to 2.38 Å) and 3.8 In–P (2.53 to 2.55 Å) bonds per nm², for the two new faces together.", "The slab's two sides differ, so its energy and stress are their means, and any pair of numbers is in the order of the terminations.", "The slab is bare and stoichiometric. A learned potential (PET-OMat) chose its cut.", "The remaining notes are on the crystal's structure and ground state.", "The gap in r²SCAN is typically 20 to 30% too narrow, by our tests."], "caution": "Some of these results are doubtful; see the notes after them.", "values": {"mean_surface_energy_J_per_m2": null, "ionisation_energy_eV": null, "electron_affinity_eV": null}, "structure": {"cell": {"a": 6.87, "b": 11.917, "c": 6.865, "beta": 109.34}, "sites": [["In", "4a", 0, 0.0863, 0], ["Al", "4a", 0.0002, 0.4172, 1], ["Al", "4a", 0.0007, 0.2535, 0.5006], ["P", "4a", 0.1067, 0.4179, 0.3672], ["P", "4a", 0.1331, 0.2609, 0.869], ["P", "4a", 0.137, 0.093, 0.3906]], "relaxed_in": "r²SCAN", "starting_structure": "a calculated one from the Alexandria database", "slab": {"atoms": 48, "thickness_A": 20.3, "surface_cell": {"a": 6.88, "b": 7.94, "gamma": 106.8}}}, "ground_state": {"method": "r²SCAN", "program": "dft", "energy_above_hull_meV_per_atom": 3, "magnetic_order": "none"}, "notes_on_the_results": {"notes": ["As cut, the slab has an electric field inside, from a polar cut or from charge that passes between its sides, and it wasn't relaxed. Another termination of this face needn't have one. Such a field tilts a slab's levels, and makes its energy depend on its thickness. So its figures are unreliable, and none is given as a value."], "on_the_method": {"known_error": "None applies, since it gives no value."}}, "run_times": {"this_property": ["The learned potential PET-OMat, first guess at the structure, which DFT may not use (12 atoms): 7 s on 4 vCPUs (Intel Xeon).", "The learned potential PET-OMat, screening and relaxations of candidate slabs, 5 runs (at most 128 atoms): from 31 s (1 face) to 5.4 min (14 faces) on 16 vCPUs (AMD EPYC), summing to 9.3 min.", "r²SCAN relaxation in a fixed cell (24 atoms, 9 k-points, cell with vacuum, 5 steps): 23 s on 4 vCPUs (AMD EPYC 9R45).", "r²SCAN relaxation in a fixed cell, 2 runs (cell with vacuum, 5 steps): 21 s (36 atoms, 9 k-points) and 65 s (108 atoms, 4 k-points) on 16 vCPUs (AMD EPYC).", "r²SCAN relaxation in a fixed cell (72 atoms, 4 k-points, cell with vacuum, 5 steps): 4 s on one H100 GPU.", "r²SCAN single point, 10 runs: from 7 s (12 atoms, 36 k-points) to 90 s (72 atoms, 4 k-points, cell with vacuum) on 4 vCPUs, summing to 3.9 min.", "r²SCAN single point, 17 runs: from 14 s (36 atoms, 9 k-points, cell with vacuum) to 2.2 min (72 atoms, 32 k-points, cell with vacuum) on 16 vCPUs (AMD EPYC), summing to 14 min.", "r²SCAN single point with band energies, 2 runs (cell with vacuum): 38 s (36 atoms, 9 k-points, bands at 20 k-points) and 1.8 min (108 atoms, 4 k-points, bands at 12 k-points) on 16 vCPUs (AMD EPYC).", "r²SCAN single point with band energies, 2 runs (12 atoms, bands at 1 k-point): 8 s (36 k-points) and 8 s (3×3×3 k-mesh) on 4 vCPUs (AMD EPYC).", "HSE06 single point (12 atoms, 36 k-points): 14 s on 16 vCPUs (AMD EPYC).", "HSE06 single point, 2 runs (4 k-points, cell with vacuum): 99 s (24 atoms) and 50 min (72 atoms) on 16 vCPUs (AMD EPYC).", "Together these used 21 vCPU-hours and 4 s of an H100.", "These runs were for 8 cuts of its faces together."]}}